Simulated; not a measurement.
{"formula": "YWN2", "space_group": "Pnma", "property": "orbital make-up of the electronic states", "method": {"name": "r²SCAN, with Löwdin's projections of the states", "program": "our DFT code", "known_error": "In our tests on 61 crystals, our DFT code and VASP agreed within 0.05 eV on a centre and 1 point on a share nine times in ten, but another choice of orbitals often changes a share by 10 to 60% of itself, and typically moves a centre by 0.1 eV, or by 0.3 for an early metal's d and 0.7 for a metal's p."}, "notes": ["Our DFT code projects the states on free atoms' orbitals, made orthogonal by Löwdin's method, and our own script averages over energy, so counts and shares are approximate.", "A shell's centre is the mean energy of the middle 80% of its filled states, over all its element's atoms, and its marks are the means around their 10% and 90% points. Its count includes its share of the bonds, so a formally empty shell has one too.", "What a shell has below the lowest energy that is counted, as in the 2s bands of N, O and F, is left out, so its count can be short.", "Energies are from the Fermi level, and states are counted down to −12 eV. A shell may have gaps between its marks, so its centre is a mean and needn't be a level. Weight in a distant band can pull a mark far out, and the centre too.", "Densities of states are of both spins, and are converged to about 5%, except beside narrow peaks and in dips. Those at the Fermi level are averaged over about 0.1 eV, so beside a steep edge they take in its tail.", "The rest of the states lies in shells that aren't named, such as most elements' outer s, or in no orbital, as between the atoms. Most metals' empty p shells aren't projected on, so their neighbours' counts and shares take in part of that weight.", "The d shell of Y is wide enough to take in part of the neighbours' states, so its weight in the filled states and at the Fermi level can be too high.", "These states are calculated without spin–orbit coupling, which would split W 5d."], "values": {"filled_shells": {"Y 4d": {"electrons_per_atom": 1.6, "centre_eV": -3.84, "lower_mark_eV": -6.4, "upper_mark_eV": -1.0}, "W 5d": {"electrons_per_atom": 4.2, "centre_eV": -3.69, "lower_mark_eV": -6.4, "upper_mark_eV": -0.7}, "N 2p": {"electrons_per_atom": 4.1, "centre_eV": -4.29, "lower_mark_eV": -6.5, "upper_mark_eV": -1.6}}, "states_at_the_fermi_level_per_eV_per_atom": 0.057, "mean_states_per_eV_per_atom_in_ranges_from_the_fermi_level": {"−1.5 to 0 eV": 0.36, "−0.3 to 0 eV": 0.082, "0 to 0.3 eV": 0.055, "0 to 1.5 eV": 0.17}, "shares_at_the_fermi_level_percent": {"W 5d": 56, "N 2p": 27, "Y 4d": 11, "the rest": 6}, "states_at_the_fermi_level_per_eV_per_atom_of_its_element": {"Y 4d": 0.026, "W 5d": 0.13, "N 2p": 0.03}}, "structure": {"cell": {"a": 5.715, "b": 3.191, "c": 10.5}, "sites": [["Y", "4c", 0.0785, 0.25, 0.1458], ["W", "4c", 0.4358, 0.25, 0.9065], ["N", "4c", 0.1651, 0.25, 0.7503], ["N", "4c", 0.2617, 0.25, 0.4927]], "relaxed_in": "r²SCAN", "starting_structure": "a calculated one, made by putting other elements into a structure from the Materials Project or the Crystallography Open Database and relaxing it with the learned potential PET-OMat"}, "ground_state": {"method": "r²SCAN", "program": "our DFT code", "energy_above_hull_meV_per_atom": 0, "magnetic_order": "none"}, "notes_on_the_results": {"notes": ["Within 1.5 eV of the Fermi level the density of states, per eV and atom and averaged over about 0.1 eV, is highest (0.56) at −0.50 eV. It stays above half of that from −1.53 to −0.33 eV. Within 1.5 eV of the Fermi level it is lowest (0.055) at +0.15 eV."]}, "run_times": {"this_property": ["Our DFT code, r²SCAN single point with density of states (16 atoms, 264 k-points, 1,764-point k-mesh for the density of states): 25 s on 16 vCPUs (AMD EPYC)."]}}